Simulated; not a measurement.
{"formula": "Ni6Pt5Ge", "space_group": "Immm", "property": "a calculation that gave no result", "of": {"calculation": "magnetocrystalline anisotropy", "settings": {"functional": "r2SCAN", "self-consistent": false}}, "method": {"name": "magnetocrystalline anisotropy, for the crystal as relaxed in r²SCAN", "program": "dft"}, "notes": ["The remaining notes are on the crystal's structure and ground state.", "r²SCAN can give a metal moments that are too large, or that the real one lacks, and can choose the wrong order."], "structure": {"cell": {"a": 3.772, "b": 7.339, "c": 11.24}, "sites": [["Ni", "4g", 0, 0.243, 0], ["Ni", "8l", 0, 0.2509, 0.3336], ["Pt", "2b", 0, 0.5, 0.5], ["Pt", "4i", 0, 0, 0.1696], ["Pt", "4j", 0.5, 0, 0.3433], ["Ge", "2c", 0.5, 0.5, 0]], "relaxed_in": "r²SCAN", "starting_structure": "a calculated one from the Alexandria database"}, "ground_state": {"method": "r²SCAN", "program": "dft", "energy_above_hull_meV_per_atom": 37, "magnetic_order": "ferromagnetic"}, "notes_on_the_results": {"notes": ["The anisotropy is not settled, since the finest k-mesh gives K = 1.26 MJ/m³, but only to within about 0.85. Spin–orbit coupling is added to the collinear state by second variation. In r²SCAN the spin moments within atomic spheres are Ni1 0.83, Ni2 0.80, Pt1 0.38, Pt2 0.32, Pt3 0.19 μB. The net spin moment gives μ₀M = 0.44 T. The magnetic atoms are taken to be those of Ni1 and Ni2. The finest k-mesh has 10,125 points, with 94 empty bands and a smearing of 0.1 eV."]}, "run_times": {"this_calculation": ["r²SCAN single point with force-theorem magnetic anisotropy, 3 runs (12 atoms, 375 k-points, spin-polarised): from 71 s to 40 min (10,125-point k-mesh for the non-self-consistent bands) on 16 vCPUs (AMD EPYC), summing to 52 min.", "pymatgen, Ewald sums of magnetic dipoles: 1 s on 4 vCPUs (AMD EPYC).", "Together these used 14 vCPU-hours."]}}